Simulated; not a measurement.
{"formula": "KZr2(AsO4)3", "space_group": "R-3c", "property": "spin–orbit splittings at the band edges", "method": {"name": "r²SCAN with spin–orbit coupling", "program": "dft", "known_error": "In our tests on 11 semiconductors with no atom heavier than tellurium, r²SCAN's split-off energies were typically 5% under the measured ones (in Carrier and Wei, arXiv:cond-mat/0403409), while its gaps are usually too narrow, and its spin splittings have had only one test against measurement (Sakano et al., arXiv:1205.3005)."}, "notes": ["The bands, and so the gap, were made self-consistent with spin–orbit coupling, with no atom moved.", "The crystal has an inversion, which with time reversal keeps every level twofold, so no band's spins are split.", "Coordinates of k are in the reciprocal axes of the conventional cell.", "The remaining notes are on the crystal's structure and ground state.", "The gap in r²SCAN is typically 20 to 30% too narrow, by our tests."], "structure": {"cell": {"a": 9.134, "c": 24.494}, "sites": [["K", "6b", 0, 0, 0], ["Zr", "12c", 0, 0, 0.1471], ["As", "18e", 0.2849, 0, 0.25], ["O", "36f", 0.0279, 0.191, 0.9063], ["O", "36f", 0.0411, 0.2038, 0.1946]], "relaxed_in": "r²SCAN", "starting_structure": "a calculated one from the Materials Project"}, "values": {"r²SCAN_gap_without_the_coupling_eV": 5.03, "r²SCAN_gap_with_the_coupling_eV": 5.03, "valence_top_at": "Γ", "conduction_bottom_at": "near k = (0.04, 0.21, 0.08)", "valence_spin_splitting_meV": 0, "valence_spin_splitting_coefficient_α_eV_Å": 0, "conduction_spin_splitting_meV": 0, "conduction_spin_splitting_coefficient_α_eV_Å": 0}, "ground_state": {"method": "r²SCAN", "program": "dft", "energy_above_hull_meV_per_atom": 0, "magnetic_order": "none"}, "notes_on_the_results": {"notes": ["Without the coupling, neither edge is a threefold level that lies clear of the other bands, so no split-off energy is given."]}, "run_times": {"this_property": ["r²SCAN+SOC single point with band energies (36 atoms, 16 k-points, with a search for the band edges over many further k-points): 26 s on 16 vCPUs (AMD EPYC)."]}}